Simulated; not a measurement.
{"formula": "NdYCl3", "space_group": "C2/m", "property": "band gap", "method": {"name": "HSE06, without phonons or spin–orbit coupling", "program": "our DFT code", "known_error": "In our tests on six semiconductors with 4f electrons in the core, HSE06's gap was narrower than the measured one, mostly an edge of absorption, by 0.35 eV on average and by up to 0.6."}, "notes": ["HSE06's band edges were sought on its k-mesh, at points where the ground state's bands lie at or near their edges, and where its own levels pointed to a narrower gap. So a place that symmetry doesn't fix is usually taken from those bands, and is only rough.", "Real 4f levels can lie within the gap, and absorb light below it.", "Coordinates of k are in the reciprocal axes of the conventional cell.", "The remaining notes are on the crystal's structure and ground state.", "Nd is calculated as trivalent, with its 4f electrons held in the core, so their moment and levels are left out. Its PAW file is pslibrary's, regenerated with an added f projector that was set by agreement with VASP.", "Nd is really divalent in salts such as its diiodide, but is held trivalent here. This crystal's salt-forming anions can't take three electrons from each Nd, so it may really hold Nd²⁺, with another gap, volume and energy, or lie above a mixture that does."], "structure": {"cell": {"a": 15.147, "b": 3.886, "c": 10.319, "beta": 117.29}, "sites": [["Nd", "4i", 0.1392, 0, 0.2944], ["Y", "4i", 0.4096, 0, 0.0517], ["Cl", "4i", 0.0556, 0, 0.7428], ["Cl", "4i", 0.229, 0, 0.1121], ["Cl", "4i", 0.3473, 0, 0.4864]], "relaxed_in": "r²SCAN+rVV10", "starting_structure": "a calculated one from the Alexandria database"}, "values": {"band_gap_eV": 1.1, "gap_type": "indirect", "valence_top_at": "near k = (0, 0.22, 0)", "conduction_bottom_at": "near k = (0.69, 0.41, 0.05)", "least_direct_gap_eV": 1.2, "least_direct_gap_at": "near k = (0, 0.33, 0)"}, "ground_state": {"method": "r²SCAN+rVV10", "program": "our DFT code", "energy_above_hull_meV_per_atom": 3, "band_gap_eV": 0.71, "magnetic_order_without_4f_moments": "none"}, "run_times": {"this_property": ["Our DFT code, HSE06 single point with band energies (10 atoms, 81 k-points, bands at 11 k-points): 6.8 min on 16 vCPUs (Intel Xeon)."]}}